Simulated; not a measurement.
{"molecule": "Pt(allyl)2", "what": "The cross section and rate for the ionisation of bis(allyl)platinum by electrons, with its polarisability, in the gas", "formula": "C6H10Pt", "ligands": {"allyl": "allyl"}, "about": "Each species is calculated as one molecule in vacuum, in its lowest form found. Molecules are chosen to fill series, and some have never been made.", "series": ["The ions of M(allyl)2, in the gas", "The ions of Pt(allyl)X, in the gas", "The ions of PtX2, in the gas", "The ions of PtCp₂₋ₙ(allyl)ₙ, in the gas"], "method": {"structure": "The lowest form found of the neutral, a singlet, from starts that the learned potential OrbMol-v2 proposed. It was relaxed in ωB97X-D3(BJ), in PySCF.", "cross_section": "The binary-encounter-Bethe (BEB) model of Kim and Rudd (Phys. Rev. A 50, 3954), a formula with no fitted constant, on the binding and kinetic energies of Hartree–Fock orbitals from PySCF 2.15.1. Those are in def2-TZVP. The level with the largest share (94%) of the orbital that ωB97X-D3(BJ)'s ion lacks is moved to ωB97M-V's vertical ionisation energy, as is any that lies above that, and the others keep Hartree–Fock's energies, which are often too deep. The rates depend strongly on those levels, so they're rougher than the peak. It's the total over all the ions that a collision gives, but leaves out excitation followed by autoionisation. Orbitals of like energies are listed together. Atoms beyond Ne have that basis uncontracted, and SBKJC core potentials, after Huo and Kim (Chem. Phys. Lett. 319, 576). Ionisation from those cores is left out.", "on_G₀W₀'s_levels": "The same sum, on ωB97X-D3(BJ)'s orbitals in that basis, with their binding energies from PySCF's G₀W₀ (density-fitted, by analytic continuation), and with no level moved. Each estimates a band of the photoelectron spectrum, without spin–orbit coupling, though beyond about 20 eV a real band often breaks up into satellites. Levels that DFT puts deeper than 40 eV only keep DFT's energies, and are marked so. A level's make-up is Löwdin's, in the free atoms' orbitals.", "dipole_and_polarisability": "ωB97M-V without its VV10 term, in PySCF, with all electrons in x2c-TZVPPall and diffuse functions. The polarisability is the electronic part alone, from the dipole in small static fields."}, "checks_against_measurements": ["On 1 measured peak cross section of a transition metal's compound, BEB on Hartree–Fock's levels is off by 0.30 Å² (2.0%), but that is too few to judge. BEB on G₀W₀'s levels is off by 9.7%.", "The rates, and the cross sections away from the peak, aren't checked.", "On 23 measured first photoelectron bands of transition metals' compounds (mostly closed shells), G₀W₀ is off by a mean of 0.25 eV (2.6%) and at most 0.7 eV, which passes the limit of 5% that was set beforehand. Their deeper levels aren't checked.", "On 16 measured polarisabilities (of hydrides, halides, three metallocenes and OsO4), ωB97M-V is off by a mean of 0.31 Å³ (3.6%), which passes the limit of 6% that was set beforehand, as do its trends. It had no case like this one, so this counts as unchecked."], "vertical_ionisation_energy_eV": {"ωB97M-V": 7.88, "PBE0-D3(BJ)": 7.77, "r²SCAN-D4": 7.68, "B2GP-PLYP-D3(BJ)": 7.89, "CCSD(T)": 7.9}, "Hartree–Fock_orbitals_[binding_eV,kinetic_eV,electrons]": [[8.0, 30.0, 2, "moved to the ionisation energy"], [9.8, 53.3, 2], [10.8, 51.3, 2], [10.8, 61.6, 2], [11.1, 59.0, 2], [11.6, 38.8, 2], [11.6, 43.1, 2], [13.2, 29.8, 2], [14.5, 31.9, 6], [15.3, 29.8, 2], [16.2, 31.6, 4], [17.8, 28.4, 2], [18.3, 28.5, 2], [20.8, 32.6, 4], [25.0, 37.9, 4], [29.3, 40.3, 2], [30.0, 38.3, 2], [70.3, 63.7, 6], [120.3, 48.9, 2], [305.9, 435.9, 12]], "BEB_cross_section_Å²": {"8 eV": 0.028, "10 eV": 0.544, "12 eV": 1.51, "15 eV": 3.71, "20 eV": 8.07, "30 eV": 14.5, "50 eV": 19.8, "70 eV": 20.9, "100 eV": 20.4, "200 eV": 16.2, "500 eV": 9.59, "1000 eV": 5.83}, "its_peak": {"eV": 74, "Å²": 20.9}, "BEB_rate_coefficient_for_Maxwellian_electrons_m³_per_s": {"kT = 2 eV": {"value": 8.5e-16, "with_the_methods'_highest_and_lowest_ionisation_energies": [8.4e-16, 9.2e-16]}, "kT = 3 eV": {"value": 5.5e-15, "with_the_methods'_highest_and_lowest_ionisation_energies": [5.5e-15, 5.8e-15]}, "kT = 5 eV": {"value": 3.1e-14, "with_the_methods'_highest_and_lowest_ionisation_energies": [3.1e-14, 3.2e-14]}, "kT = 10 eV": {"value": 1.5e-13, "with_the_methods'_highest_and_lowest_ionisation_energies": [1.5e-13, 1.5e-13]}}, "on_G₀W₀'s_levels": {"G₀W₀_levels_[binding_eV,kinetic_eV,electrons,make-up]": [[7.8, 33.6, 2, "85% C 2p"], [8.5, 54.1, 2, "75% Pt 5d"], [8.9, 58.7, 2, "84% Pt 5d"], [9.3, 56.9, 4, "78% Pt 5d"], [10.9, 33.5, 2, "80% C 2p"], [11.0, 44.6, 2, "56% C 2p, 38% Pt 5d"], [12.3, 29.7, 2, "65% C 2p, 26% H 1s"], [13.4, 32.9, 6, "60% C 2p, 30% H 1s"], [14.0, 29.8, 2, "65% C 2p"], [14.7, 32.1, 4, "68% C 2p, 24% H 1s"], [16.2, 29.0, 2, "63% C 2p, 26% H 1s"], [16.6, 28.8, 2, "57% C 2p, 25% H 1s"], [18.6, 33.2, 4, "35% C 2p, 32% H 1s"], [21.7, 38.9, 4, "48% C 2s, 24% C 2p"], [25.3, 40.0, 4, "64% C 2s"], [62.5, 64.5, 4, "100% Pt 5p", "DFT's"], [63.5, 64.0, 2, "98% Pt 5p", "DFT's"], [108.7, 50.2, 2, "96% Pt 5s", "DFT's"], [280.0, 435.5, 12, "99% C 1s", "DFT's"]], "BEB_cross_section_Å²": {"8 eV": 0.0391, "10 eV": 0.995, "12 eV": 2.58, "15 eV": 5.57, "20 eV": 10.9, "30 eV": 18.2, "50 eV": 23.8, "70 eV": 24.7, "100 eV": 23.8, "200 eV": 18.7, "500 eV": 10.9, "1000 eV": 6.6}, "its_peak": {"eV": 70, "Å²": 24.7}, "BEB_rate_coefficient_for_Maxwellian_electrons_m³_per_s": {"kT = 2 eV": 1.3e-15, "kT = 3 eV": 8.2e-15, "kT = 5 eV": 4.3e-14, "kT = 10 eV": 1.9e-13}, "agreement": "Its first level, at 7.82 eV, is 1% below ωB97M-V's vertical ionisation energy without its spin–orbit shift. Its peak is 18% above that on Hartree–Fock's levels, and its rate at kT = 3 eV is 49% above theirs."}, "in_ωB97M-V": {"dipole_moment_D": 0.35, "mean_polarisability_Å³": 16.0}, "atoms_in_ωB97X-D3(BJ)_Å": "Pt 0.000 0.000 0.000; C -0.952 1.918 -0.253; C -1.913 0.868 -0.235; C -1.818 -0.228 -1.137; H -0.565 2.289 -1.210; H -0.976 2.654 0.554; H -2.544 0.756 0.655; H -1.514 -0.057 -2.176; H -2.482 -1.082 -0.984; C 2.009 0.327 0.710; C 1.610 -1.024 0.909; C 1.145 -1.818 -0.177; H 2.208 0.942 1.591; H 2.574 0.605 -0.188; H 1.383 -1.354 1.930; H 1.628 -1.740 -1.158; H 0.705 -2.793 0.047", "run_times": ["ωB97X-D3(BJ) relaxations of a neutral species, with its vibrations, and its single points in four functionals and with spin–orbit coupling, and its ions at that structure, its Hartree–Fock orbitals and its dipole in small fields, in PySCF (17 atoms): 707 s on 8 vCPUs (AMD EPYC).", "ωB97X-D3(BJ) single points of a neutral and its cation, with the neutral's Hartree–Fock orbitals and G0W0 levels, in PySCF (17 atoms): 100 s on 8 vCPUs (AMD EPYC)."]}